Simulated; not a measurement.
{"formula": "K5PtO2Te", "space_group": "P4/mmm", "property": "refractive index and optical absorption", "method": {"name": "r²SCAN+rVV10 by independent particles, moved to HSE06's gap, without excitons, local fields, phonons or spin–orbit coupling", "program": "dft", "known_error": "We have no test on magnets, and in our tests on 54 other crystals with direct gaps over 1.2 eV, it missed the refractive index measured below the gap by 3% on average."}, "notes": ["Spin–orbit coupling, which is left out, may change the gap and this spectrum.", "The onsets share the error of HSE06's gap. In our one test on a magnet of a 4d or 5d metal HSE06's gap was about 2 eV wider than the measured one, and in 44 magnetic insulators of 3d metals it missed by 0.7 eV on average.", "The remaining notes are on the crystal's structure and ground state.", "Without a U, the gap in r²SCAN+rVV10 of a compound with moments on an open d shell can be several times too narrow.", "The magnetic orders were compared without spin–orbit coupling, which is strong on Pt, and can change which is lowest.", "r²SCAN+rVV10 can choose the wrong magnetic order, or give one to a crystal that really has none."], "caution": "Some of these results are doubtful; see the notes after them.", "structure": {"cell": {"a": 5.35, "c": 9.059}, "sites": [["K", "1a", 0, 0, 0], ["K", "4i", 0, 0.5, 0.2696], ["Pt", "1b", 0, 0, 0.5], ["O", "2g", 0, 0, 0.2868], ["Te", "1c", 0.5, 0.5, 0]], "relaxed_in": "r²SCAN+rVV10", "starting_structure": "a calculated one from the Alexandria database"}, "values": {"refractive_index_at_long_wavelengths": 1.85, "electronic_permittivity": 3.43, "refractive_index_at_589_nm": 1.93, "refractive_index_at_589_nm_by_polarisation": {"across c": 1.87, "along c": 2.05}, "birefringence_at_long_wavelengths": 0.138, "birefringence_at_589_nm": 0.183, "abbe_number": null, "onset_of_direct_absorption_at_1_per_μm_eV": 2.71, "onset_above_band_gap_eV": 1.04, "onset_of_direct_absorption_at_10_per_μm_eV": 4.24, "direct_absorption_at_589_nm_per_μm": 0.006, "efficiency_of_an_ideal_solar_cell_0.5_μm_thick_by_direct_absorption_percent": 6.5}, "ground_state": {"method": "r²SCAN+rVV10", "program": "dft", "energy_above_hull_meV_per_atom": 0, "magnetic_order": "antiferromagnetic"}, "notes_on_the_results": {"notes": ["Every transition is moved up by 1.35 eV, which makes the least direct gap 1.72 eV, as in HSE06. The band gap in HSE06 is 1.67 eV, and without phonons nothing is absorbed between the two.", "The transition across r²SCAN+rVV10's least direct gap is forbidden or nearly so: its Kane energy 2|p|²/m is under 0.01 eV. The first transition at that point whose mean Kane energy is 1 eV or more lies 2.93 eV higher.", "Direct absorption that is under 1 per μm, but can still matter in a thick piece, begins at the least direct gap of 1.72 eV.", "Some polarisation reaches 1 per μm at 1.76 eV, and each has done so by 3.25 eV. But they don't all reach it at once until 3.72 eV. By axis, it is first reached at 2.71 eV across c and 1.76 eV along c.", "Up to 9 eV, the mean ε₂, smoothed by 0.1 eV, has 5 peaks, of which the lowest in energy and the most prominent are 0.27 at 2.8 eV, 4.0 at 4.4 eV, 4.3 at 6.6 eV and 4.6 at 7.7 eV.", "Light of 589 nm lies above the direct gap, so the index there is the real part of a complex one, which we haven't tested and which can change fast with the wavelength. The mean index rises by 0.0951 from 656 to 486 nm, for an Abbe number of 9.8, which doesn't count, since the crystal absorbs at or near those wavelengths.", "Sunlight (AM1.5G) offers 23.3 mA/cm² above the band gap of 1.67 eV, of which a film 500 nm thick on a mirror, with no reflection at its front, absorbs 5.3. With only the radiative loss of a perfect absorber with that gap, a film's efficiency would be 6.5%. That is as uncertain as the absorption near the edge.", "The shift exceeds the gap that it corrects, so the strength of the absorption near the edge is uncertain. Where that absorption is strong, the index is uncertain too, even at long wavelengths. In a magnet one shift for all transitions is crude, and those within an ion's own shell, which colour many such crystals, are missing. Its magnetic order, with its orbitals, has less symmetry than the given structure, and so adds to any difference between polarisations. Domains, or warmth, would average that part out. If p, d or f levels of Pt and Te form a band edge, spin–orbit coupling mixes them, which can brighten a weak or forbidden transition, though not one that parity forbids, and can shrink the spread between polarisations.", "The order of its spins splits polarisations that the given structure makes alike, so the spread of the onsets is unsure, and the birefringence may owe something to that order.", "HSE06 can hold up moments and open a false gap in a compound of a 4d or 5d metal that is really a metal, as many ruthenates and molybdates are.", "The remaining notes are on the crystal's structure and ground state.", "In its magnetic order, a distortion shifts atoms by up to 0.04 Å, which is averaged out in the structure that is given."]}, "run_times": {"this_property": ["HSE06 single point (18 atoms, 16 k-points, spin-polarised): 54 s on 16 vCPUs (Intel Xeon).", "r²SCAN+rVV10 single point with independent-particle optics (18 atoms, 128 k-points, 193 bands, k·p interpolation between the k-points, spin-polarised): 2.1 min on 16 vCPUs (Intel Xeon).", "r²SCAN+rVV10 single point with independent-particle optics (18 atoms, 128 k-points, 1 k-point for the optics, 34 empty bands, spin-polarised): 25 s on 16 vCPUs (AMD EPYC).", "Together these used 55 vCPU-minutes."]}}